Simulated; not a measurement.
{"formula": "Ni3Pt2", "space_group": "Fdd2", "property": "relaxed structure and formation energy", "method": {"name": "r²SCAN", "program": "dft", "known_error": "On magnetic metals in our tests, it missed measured formation enthalpies by 0.08 eV per atom and volumes by 2% on average. Its competing phases and elements may have used any of our builds. Put on one zero, their energies agreed within 0.13 meV per atom in nine of ten, but about one magnetic run in fifty ended in another state."}, "notes": ["A learned potential took the relaxation's first steps, and DFT finished it. No distortion of lower symmetry was looked for, except any that an order of spins or orbitals brings, so the crystal may be unstable against one.", "The values with spin–orbit coupling rest on a further run, with no atom moved and the spins started along c. All the others leave it out.", "The hull is built from a list of measured and predicted phases of these elements, in the same method. Most of those were relaxed by a learned potential and then loosely by DFT, which in a few left the potential's cell as it was.", "In our tests the cohesive energies of 22 transition metals missed by 0.4 eV per atom on average, and a compound carries its elements' errors in proportion.", "The states at the Fermi level are averaged over about 0.1 eV.", "A label such as Ni1 counts that element's sites, in the structure's order.", "The formation energy is relative to ferromagnetic fcc Ni and fcc Pt.", "r²SCAN can give a metal moments that are too large, or that the real one lacks, and can choose the wrong order."], "values": {"formation_energy_eV_per_atom": -0.017, "energy_above_hull_meV_per_atom": 98, "cohesive_energy_eV_per_atom": 5.08, "band_gap_eV": 0.0, "states_at_fermi_level_per_eV_per_atom": 1.16, "unenhanced_sommerfeld_coefficient_mJ_per_K2_per_mol_of_atoms": 2.73, "density_g_per_cm3": 14.74, "volume_Å3_per_atom": 12.75, "magnetic_order": "ferromagnetic", "kind_of_order_is_decided_in_this_method": true, "net_moment_μB_per_formula_unit": 3.23, "formation_energy_with_spin_orbit_eV_per_atom": -0.011, "band_gap_with_spin_orbit_eV": 0.0, "states_at_fermi_level_with_spin_orbit_per_eV_per_atom": 1.19, "dimensions_of_bonding": 3, "is_polar": true, "nearest_neighbours_Å": {"Ni–Ni": 2.48, "Ni–Pt": 2.53}, "neighbours": {"Ni1": "6 Ni (2 at 2.48, 2 at 2.83 and 2 at 2.84 Å) and 6 Pt (4 at 2.53 and 2 at 2.64 Å) [distorted anticuboctahedron]", "Ni2": "6 Ni at 2.48 to 2.84 Å and 6 Pt at 2.53 to 2.77 Å", "Pt": "9 Ni at 2.53 to 2.77 Å and 2 Pt at 2.71 Å"}, "lowest_mixture_of_other_formulas": [{"formula": "NiPt", "space_group": "P4/mmm", "share_of_atoms": 0.6, "formation_energy_eV_per_atom": -0.132, "structure_is_from": "the Materials Project"}, {"formula": "Ni3Pt", "space_group": "Pm-3m", "share_of_atoms": 0.4, "formation_energy_eV_per_atom": -0.09, "structure_is_from": "the Materials Project"}], "energy_above_that_mixture_meV_per_atom": 98}, "structure": {"cell": {"a": 8.689, "b": 12.578, "c": 4.668}, "sites": [["Ni", "8a", 0, 0, 0], ["Ni", "16b", 0.0367, 0.0977, 0.4573], ["Pt", "16b", 0.0277, 0.1984, 0.9304]], "relaxed_in": "r²SCAN", "before_relaxation": {"source": "a calculated one from the Alexandria database", "space_group": "Fdd2", "cell": {"a": 8.771, "b": 12.7, "c": 4.702}, "sites": [["Ni", "8a", 0, 0, 0], ["Ni", "16b", 0.0354, 0.0979, 0.4573], ["Pt", "16b", 0.0258, 0.1986, 0.9319]]}}, "notes_on_the_results": {"notes": ["Another structure of this formula, one from Alexandria in space group P-1, lies 59 meV per atom below the crystal. That structure has a formation energy of −0.076 eV per atom and 12.7 Å³ per atom, and is listed with 10 atoms in its primitive cell. On its own mesh of k-points, that structure's gap is zero in r²SCAN."]}, "run_times": {"relaxation_and_ground_state": ["The learned potential PET-OMat, first guess at the structure, which DFT may not use (10 atoms): 11 s on 4 vCPUs (AMD EPYC).", "r²SCAN single point, 7 runs: from 32 s (10 atoms, 75 k-points, spin-polarised) to 2.8 min (10 atoms, 375 k-points, spin-polarised, light settings) on 4 vCPUs (Intel Xeon), summing to 9.7 min.", "r²SCAN single point, 8 runs (spin-polarised): from 17 s (10 atoms, 375 k-points, light settings) to 2.1 min (20 atoms, 240 k-points, light settings) on 16 vCPUs, summing to 5.6 min.", "r²SCAN relaxation, 6 runs (spin-polarised): from 56 s (20 atoms, 144 k-points, 6 steps) to 3.8 min (20 atoms, 352 k-points, 4 steps) on 16 vCPUs, summing to 12 min.", "r²SCAN single point with band energies (10 atoms, 768 k-points, bands at 298 k-points, spin-polarised): 90 s on 16 vCPUs (Intel Xeon).", "r²SCAN single point with density of states (10 atoms, 192 k-points, 1,536-point k-mesh for the density of states, spin-polarised): 33 s on 16 vCPUs (Intel Xeon).", "r²SCAN+SOC single point with density of states (10 atoms, 192 k-points, 1,536-point k-mesh for the density of states): 2.0 min on 16 vCPUs (Intel Xeon).", "Together these used 6.5 vCPU-hours."]}}